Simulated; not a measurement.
{"material": "A free film of polar orthorhombic (Pca2₁) Hf0.5Zr0.5O2 with (001) faces, 8 layers of cations thick, at its crystal's own lattice, with 1 × (OH⁻ added on the polarisation's positive face and H⁺ added on its negative one) in the cell", "series": ["A free film of polar orthorhombic (Pca2₁) Hf0.5Zr0.5O2 with (001) faces, at its crystal's own lattice, with 1 × (OH⁻ added on the polarisation's positive face and H⁺ added on its negative one) in the cell. What changes is the thickness.", "A free film of polar orthorhombic (Pca2₁) Hf0.5Zr0.5O2 with (001) faces, 8 layers of cations thick, at its crystal's own lattice. What changes is what cancels the polarisation's bound charge.", "A free film of a compound in the phase polar orthorhombic (Pca2₁) with (001) faces, 8 layers of cations thick, at its crystal's own lattice, with 1 × (OH⁻ added on the polarisation's positive face and H⁺ added on its negative one) in the cell. What changes is the compound."], "method": "Plane-wave PAW DFT in VASP 6.6.1, with static nuclei and a 600 eV cutoff, on a neutral periodic film of Zr8Hf8O33H2 with 14 Å of vacuum and a dipole correction. It was cut from the crystal's r²SCAN+rVV10 structure (indexed on a cell of 5.249, 5.038 and 5.061 Å at 90.0°, 90.0° and 90.0°), with a face of 5.038 × 5.249 Å at 90.0°. Hf and Zr fill alternate planes, which cross the film. Energies are on a 2×2 k-mesh that is shifted off Γ. Levels are on a 2×2 one with Γ, which can miss a band's edge, and so are HSE06's energies, as differences from r²SCAN+rVV10's. One-shot HSE06 is HSE06's energy and levels on r²SCAN+rVV10's orbitals, without self-consistency. There is no vibrational energy, substrate or electrode. The learned potential PET-MAD, with an electrostatic term of ours, relaxed 792 arrangements of a face on 1 cut of the crystal, with the inside held, and then 48 whole films. It also relaxed 2 starts made from the forms that like films take at another thickness or strain, in a smaller cell or in a like compound, or from its own with Hf and Zr exchanged. With steps from PET-MAD, r²SCAN+rVV10 relaxed 3 structures, and this is the lowest that keeps the phase. The others ended +0.03 and +0.04 eV from it. No larger cell was searched, and no other phase unless this film or a like one fell into it. Every atom was free, with no symmetry. The other functionals' values are single points on that structure and on its crystal's. By our own marks, a film keeps its phase if at most a twentieth of its middle layers' bonds break, as few are new, and as vectors they lie within 0.35 Å of the crystal's on average. A bond that moves by over 1.2 Å counts as broken.", "known_errors": ["We have no measured energy for this sort of ending.", "The crystals' ionisation energies in HSE06, one-shot or self-consistent, against 9 from photoemission on oxides and GaN: 7% off on average (our mark is 10%), and 3 are too large in size; the changes between them are 71% off (mark 50%), and 24 of 27 go the right way. This missed our marks.", "A search with twice the effort, from another seed, found a lower form, by over 0.02 J/m², in 3 of 34 films with an ending or moved ions that keep their phase. The largest gain was 0.09 J/m², or 8% of their mean surface energy.", "The records give the forms so found, but a film with no such start may have missed as much.", "With hydrogen on the faces, the levels depend on which of several nearly tied arrangements is lowest. In 33 of our first 94 watered films with several forms, those within 0.1 eV of each other differed by over 0.5 eV in the vacuum's step, and by up to 1.9 eV, or 30% of an ionisation energy.", "In PBEsol, Quantum ESPRESSO's energies for each area differ from VASP's by 1.1% on average, in 82 of our bare films.", "On average over the 306 of our bare Hf0.5Zr0.5O2 films that had both, one-shot HSE06 differs from self-consistent HSE06 by 0.2% in the energy for each area, +0.05 eV (+0.6%) in the ionisation energy and +0.13 eV (+2.4%) in the gap."], "doubts": ["Some of these results are doubtful; see the notes after them."], "thickness_at_the_crystal's_density_nm": 2.02, "r²SCAN+rVV10_phase": "Of the 70 bonds that its middle has as cut, it has broken 0, and it has made 0 new. As vectors they lie 0.05 Å from the crystal's. The coordination there is 6.8. So it keeps its phase.", "energies": {"about": "The film's energy over that of its crystal and the gases, for the area of its two faces, so it's their mean. The cell takes up 1 H2O, as free molecules at 0 K.", "surface_energy_J_per_m2": {"r²SCAN+rVV10": 1.475, "r²SCAN": 1.283, "PBEsol": 1.196, "LDA": 1.301, "one-shot HSE06": 1.219, "HSE06": 1.215, "spread_as_percent_of_the_main_value": 19}, "the_compound's_usual_phase": "monoclinic (P2₁/c)", "the_film's_energy_over_that_phase's_crystal_and_the_gases_meV_per_cation": {"r²SCAN+rVV10": 343.7, "r²SCAN": 320.1, "PBEsol": 302.6, "LDA": 312.3, "one-shot HSE06": 318.2, "HSE06": 317.9}, "its_own_crystal's_part_of_that_meV_per_cation": {"r²SCAN+rVV10": 39.3, "r²SCAN": 55.3, "PBEsol": 55.8, "LDA": 43.9, "one-shot HSE06": 66.7, "HSE06": 67.1}, "energy_of_the_change_from_the_bare_film_eV": {"for": "each pair of charges", "r²SCAN+rVV10": -1.041, "r²SCAN": -0.593, "PBEsol": -0.649, "LDA": -1.386, "one-shot HSE06": -0.179, "HSE06": -0.175, "methods_agree_on_the_sign": "yes"}}, "r²SCAN+rVV10_stress": {"about": "The film's stress beyond its crystal's, as the mean of its two faces. It's positive where a face would shrink, and x is along the cell's first axis.", "surface_stress_N_per_m": {"xx": 2.22, "yy": -0.46, "xy": -2.49}}, "r²SCAN+rVV10_polarisation": {"the_crystal's_bound_charge_by_formal_charges": "0.91 e on each face of the cell (55 μC/cm²), positive on the bottom", "opposite_charge_of_the_moved_ions_e": 1, "cations'_mean_shift_against_the_anions_along_x_y_and_the_normal_A": {"in_the_crystal": [0.0, 0.0, -0.289], "in_the_film's_middle": [-0.002, -0.001, -0.316]}, "about_that_shift": "The film's is the crystal's, plus the mean change in each middle cation's offset from the centre of the 8 anions that are its nearest in the unstrained crystal.", "that_shift_in_the_middle_along_the_crystal's_as_percent_of_it": 109}, "levels_eV": {"the_top's_vacuum_over_the_bottom's": {"r²SCAN+rVV10": -0.26, "r²SCAN": -0.27, "PBEsol": -0.27, "LDA": -0.27, "HSE06": -0.39}, "about_the_edges": "Against the vacuum beside each face. The film's own edges are its last filled and first empty levels, wherever in the film they lie. The crystal's edges are those of the bulk, placed by the mean potential at the middle layers' cations, so they leave out surface states and confinement.", "the_film's_own_edges": {"r²SCAN+rVV10": {"top": {"ionisation_energy": 6.35, "electron_affinity": 2.4}, "bottom": {"ionisation_energy": 6.63, "electron_affinity": 2.69}, "gap": 3.94}, "one-shot HSE06": {"top": {"ionisation_energy": 7.14, "electron_affinity": 1.93}, "bottom": {"ionisation_energy": 7.42, "electron_affinity": 2.21}, "gap": 5.21}, "HSE06": {"top": {"ionisation_energy": 7.09, "electron_affinity": 1.99}, "bottom": {"ionisation_energy": 7.48, "electron_affinity": 2.38}, "gap": 5.1}}, "the_crystal's_edges": {"r²SCAN+rVV10": {"top": {"ionisation_energy": 6.62, "electron_affinity": 2.04}, "bottom": {"ionisation_energy": 6.91, "electron_affinity": 2.33}, "gap": 4.58}, "one-shot HSE06": {"top": {"ionisation_energy": 7.37, "electron_affinity": 1.55}, "bottom": {"ionisation_energy": 7.66, "electron_affinity": 1.83}, "gap": 5.83}, "HSE06": {"top": {"ionisation_energy": 7.27, "electron_affinity": 1.55}, "bottom": {"ionisation_energy": 7.67, "electron_affinity": 1.94}, "gap": 5.73}}}, "r²SCAN+rVV10_structure": {"about": "Coordinations are Hoppe's effective ones, with their weighted bond lengths. An anion's charge is Bader's, with its hydrogens'. A face's anions are those down to 1.2 Å under its outer layer of cations.", "space_group_within_0.05_A": "P1", "its_cut_leaves_two_like_faces": false, "the_crystal": {"coordination": 6.8, "bond_A": 2.139, "bader_charge_e": 2.67, "anions": ["4 O on 3 cations at 2.11 Å, -1.33 e", "4 O on 4 cations at 2.18 Å, -1.34 e"]}, "layers_of_cations_from_the_top": {"coordination": [5.7, 6.7, 6.8, 6.8, 6.8, 6.8, 6.8, 5.5], "bond_A": [2.1, 2.14, 2.14, 2.14, 2.14, 2.14, 2.143, 2.086], "bader_charge_e": [2.62, 2.67, 2.67, 2.67, 2.67, 2.67, 2.67, 2.63]}, "spacings_between_them_A": [2.499, 2.542, 2.524, 2.526, 2.519, 2.515, 2.431], "their_changes_from_the_crystal's_percent": [-1.2, 0.5, -0.2, -0.2, -0.5, -0.6, -3.9], "each_face's_anions_and_any_foreign_ones_inside": {"top": ["1 O on 2 cations at 2.01 Å, -1.24 e", "2 O on 3 cations at 2.17 Å, -1.35 e", "1 OH on 2 cations at 2.18 Å, -0.68 e"], "bottom": ["2 O on 2 cations at 2.00 Å, -1.29 e", "1 O on 4 cations at 2.21 Å, -1.36 e", "1 OH on 2 cations at 2.24 Å, -0.71 e"]}, "cell_A": [[5.038, 0.0, 0.0], [-0.002, 5.249, 0.0], [0.0, 0.0, 34.9]], "fractional_positions": {"H": "0.4551 0.8959 0.7994; 0.7137 0.9090 0.2006", "O": "0.5349 0.7846 0.7807; 0.4871 0.2735 0.7764; 0.0712 0.8715 0.7263; 0.9398 0.3658 0.7262; 0.5463 0.7376 0.7074; 0.4653 0.2377 0.7046; 0.0799 0.6296 0.6521; 0.9280 0.1292 0.6517; 0.5420 0.7674 0.6352; 0.4610 0.2634 0.6342; 0.9227 0.3701 0.5800; 0.0718 0.8719 0.5793; 0.5413 0.7382 0.5624; 0.4588 0.2339 0.5619; 0.0789 0.6290 0.5077; 0.9277 0.1287 0.5067; 0.5422 0.7665 0.4900; 0.4591 0.2616 0.4897; 0.9192 0.3729 0.4357; 0.0729 0.8724 0.4348; 0.5406 0.7387 0.4178; 0.4563 0.2350 0.4169; 0.9190 0.1233 0.3643; 0.0830 0.6243 0.3637; 0.5437 0.7638 0.3460; 0.4552 0.2590 0.3434; 0.9133 0.3812 0.2953; 0.0959 0.8945 0.2950; 0.5633 0.7446 0.2753; 0.4728 0.2385 0.2675; 0.1255 0.6020 0.2340; 0.9382 0.1349 0.2206; 0.5694 0.7829 0.2029", "Zr": "0.2990 0.5156 0.7436; 0.7388 0.4698 0.6700; 0.2688 0.5315 0.5979; 0.7337 0.4678 0.5256; 0.2663 0.5321 0.4533; 0.7341 0.4684 0.3810; 0.2736 0.5354 0.3081; 0.7667 0.4748 0.2391", "Hf": "0.7107 0.0407 0.7414; 0.2594 0.9629 0.6718; 0.7285 0.0326 0.5983; 0.2681 0.9674 0.5259; 0.7296 0.0332 0.4534; 0.2668 0.9649 0.3814; 0.7325 0.0341 0.3102; 0.2610 0.9508 0.2398"}}, "notes_on_the_results": {"doubts": ["The bare film leaves this phase, so the energy of the change from it includes that, and is only rough. "]}, "run_times": ["a crystal's r²SCAN+rVV10 relaxation in VASP, with steps from PET-MAD, 2 runs (12 atoms): 219 to 255 s each on 16 vCPUs (AMD EPYC).", "a search of the faces with the learned potential PET-MAD, 5 runs (48 to 51 atoms): 234 to 536 s each on 16 vCPUs (AMD EPYC, Intel Xeon).", "a film's r²SCAN+rVV10 relaxation in VASP, with steps from PET-MAD, 17 runs (48 to 51 atoms): 486 to 4,721 s each on 16 vCPUs (AMD EPYC, Intel Xeon).", "relaxations with the learned potential PET-MAD, 4 runs (48 to 51 atoms): 30 to 77 s each on 8 vCPUs (AMD EPYC, Intel Xeon).", "a film's single points in VASP, in r²SCAN+rVV10, r²SCAN, PBEsol and the LDA, with Bader's charges by critic2, 2 runs (48 to 51 atoms): 1,180 to 1,543 s each on 16 vCPUs (AMD EPYC).", "a film's one-shot HSE06 single point in VASP, after one in r²SCAN+rVV10, 2 runs (48 to 51 atoms): 569 to 874 s each on 16 vCPUs (AMD EPYC, Intel Xeon).", "a film's HSE06 single point in VASP, after one in r²SCAN+rVV10, 2 runs (48 to 51 atoms): 3,451 to 4,825 s each on 32 vCPUs (AMD EPYC, Intel Xeon).", "a crystal's single points in VASP, in r²SCAN+rVV10, r²SCAN, PBEsol and the LDA, with Bader's charges by critic2 (12 atoms): 192 s on 8 vCPUs (AMD EPYC).", "a crystal's one-shot HSE06 single point in VASP, after one in r²SCAN+rVV10, 3 runs (12 atoms): 125 to 210 s each on 8 vCPUs (AMD EPYC).", "a crystal's HSE06 single point in VASP, after one in r²SCAN+rVV10 (12 atoms): 576 s on 16 vCPUs (Intel Xeon).", "a crystal's single points in VASP, in r²SCAN+rVV10, r²SCAN, PBEsol and the LDA, with Bader's charges by critic2, 2 runs (12 atoms): 215 to 322 s each on 16 vCPUs (AMD EPYC).", "a crystal's HSE06 single point in VASP, after one in r²SCAN+rVV10, 2 runs (12 atoms): 929 to 1,308 s each on 32 vCPUs (AMD EPYC).", "a molecule's r²SCAN+rVV10 relaxation in VASP, and its single points in the other functionals (3 atoms): 457 s on 16 vCPUs (AMD EPYC)."]}